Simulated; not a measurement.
{"formula": "WSe2", "space_group": "R3m", "property": "second-order optical susceptibility", "method": {"name": "r²SCAN perturbation theory to third order, for the electrons at low frequency with the ions held, on the structure from r²SCAN+rVV10", "program": "The DFT code, with our own scripts for the figures over directions", "known_error": "In our tests on CdTe, ZnGeP₂, GaAs and ZnO, whose gaps in r²SCAN are under 1.5 eV, the largest entries were 1.2, 1.2, 1.35 and 3.2 times those measured with infrared light (ZnO's by Zu et al., arXiv:2304.14532), and a smaller entry was far rougher."}, "notes": ["The response has local fields but no excitons, and keeps r²SCAN's own gap, which is about 1.3 eV on its k-mesh, though a mesh can miss the band edges.", "d is half of χ⁽²⁾, in Voigt's notation with x along a and z along c. Symmetry, and Kleinman's at low frequency, gives the entries that aren't listed, and all change sign in the inverted crystal.", "A powder's d is Kurtz and Perry's root mean square over orientations, which ignores phase matching. The largest d is a size, without its sign.", "The values leave out spin–orbit coupling.", "The remaining notes are on the crystal's structure and ground state.", "The gap in r²SCAN+rVV10 is typically 20 to 30% too narrow, by our tests.", "With spin–orbit coupling a gap in r²SCAN+rVV10 is usually too narrow, so it needn't be nearer the real one than the gap without."], "structure": {"cell": {"a": 3.302, "c": 19.741}, "sites": [["W", "3a", 0, 0, 0], ["Se", "3a", 0, 0, 0.2491], ["Se", "3a", 0, 0, 0.4177]], "relaxed_in": "r²SCAN+rVV10", "starting_structure": "a calculated one from the Alexandria database"}, "values": {"powder_d_pm_per_V": 15.1, "largest_d_with_pump_and_harmonic_polarised_alike_pm_per_V": 20.5, "light_polarised_for_that_d": "at θ = 81° from z and φ = −30° from x", "d_pm_per_V": {"d22": -19.8, "d33": -11.7, "d31": -2.96}, "refractive_indices_for_light_polarised": {"across c": 3.802, "along c": 2.513}, "miller_ratio_pm_per_V": 0.012}, "measured": ["Measured on WSe2 (P63/mmc): refractive index 3.99 (at 1550 nm, in the basal plane, spectroscopic ellipsometry).", "Measured on WSe2 (P63/mmc): refractive index 4.5.", "Measured on WSe2 (2H, P63/mmc): refractive index 4.35 (single crystal, in the basal plane, 298 K, long-wavelength limit, interference fringes).", "Measured on WSe2 (P63/mmc): refractive index 4.5 (at 589 nm, only one index listed)."], "ground_state": {"method": "r²SCAN+rVV10", "program": "dft", "energy_above_hull_meV_per_atom": 0, "magnetic_order": "none"}, "notes_on_the_results": {"notes": ["Miller's ratio is the powder's d over the cube of the mean linear susceptibility. The run bounds its own numerical error at 0.02 pm/V in an entry of d."]}, "run_times": {"this_property": ["r²SCAN DFPT Raman tensors and χ⁽²⁾ with their ground state (3 atoms, 7×7×7 k-mesh, 14×14×14 k-mesh for the density and further k-points of its own for the field's response): 59 s on 16 vCPUs (AMD EPYC)."]}}